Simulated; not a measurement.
{"material": "amorphous Si₆₈Al₂₆B₆ oxynitride with 18% N", "nominal_atomic_percent": {"Al": 9.67, "B": 2.23, "N": 11.3, "O": 51.49, "Si": 25.3}, "how_its_cells_were_made": "The learned potential PET-MAD-S 1.6 cooled 6 melts of about 100 atoms (starting temperature 4100 to 4500 K) at 110 to 120 K/ps, with its pressure corrected to DFT's, to 45% of their starting temperature, and then to 300 K in a few ps. VASP, in r²SCAN+rVV10 without spin, then relaxed each glass's atoms and volume at 0 K. Springs kept the hot anions from pairing. So fast a quench leaves more disorder than a real glass has, and the composition may really crystallise or unmix.", "caution": "Some of these results are doubtful; see the notes after them.", "cells": 6, "density": {"method": "The volume that VASP's r²SCAN+rVV10 gave after the learned potential's quench.", "known_error": "It was 4% from the measured density (root mean square) in 45 oxide glasses and dense films.", "g_per_cm3": 2.59}, "thermal_conductivity": {"method": "Calculated by the harmonic theory of Allen and Feldman, in r²SCAN+rVV10 without spin, by our plane-wave PAW DFT code. That relaxed each cell's atoms again at its volume, to 0.003 eV/Å, and found its force constants by perturbation theory, at 500 eV and Γ. They were interpolated to 4×4×4 wavevectors, with the long-ranged forces of the Born charges. A mode's diffusivity sums its couplings to the others by the heat flux, and we gave that sum's delta function a Gaussian's standard deviation of 1.5 to 1.6 meV, which is four spacings of the lower half of the modes. The modes have Bose–Einstein statistics, and the structure is frozen at every temperature. Anharmonicity, the long free paths of sound waves, any electrons' heat and a film's interfaces are left out.", "known_error": "It usually reads low, and it failed its check on films. For about 55 bulk oxide glasses at room temperature, it gave a median 0.8 of the measured value, and 0.65 to 1.1 for eight in ten. About a quarter of those were measured as diffusivities, which we multiplied by our own heat capacities. For 19 oxide and nitride films the median was 0.8 too, but that range was 0.5 to 1.6, and it predicted the changes between one laboratory's films no better than assuming none. In–Zn and In–Ga–Zn oxides read 0.45 to 0.75, and no oxide of Hf or Zr could be checked. Other temperatures are nearly unchecked, and the cold values can be much lower still, as Si₃N₄'s was at 100 K.", "numerical_tests": "In tests on three to fourteen oxide cells each, other k-points, a higher cutoff or HSE06 moved the value at 300 K by under 2%. Twice the atoms moved Al₂O₃'s by 2%, and SiO₂'s by −1 ± 8%. VASP's force constants, with our own sum, agreed within 3% in two cells.", "at_300_k_w_per_m_k": 1.01, "its_standard_error_over_the_cells": 0.03, "by_cell_at_300_k_w_per_m_k": {"1": 1.08, "2": 1.04, "3": 0.995, "4": 0.949, "5": 1.08, "6": 0.929}, "thermal_diffusivity_at_300_k_mm2_per_s": 0.523, "by_temperature_w_per_m_k": {"100 K": 0.45, "150 K": 0.662, "200 K": 0.816, "250 K": 0.928, "300 K": 1.01, "400 K": 1.13, "500 K": 1.2, "600 K": 1.24}}, "minimum_thermal_conductivity": {"method": "Cahill and Pohl's formula, for comparison, with the speeds of sound from Voigt's averages of VASP's r²SCAN+rVV10 elastic constants. For those a learned potential proposed how the ions follow a strain.", "known_error": "For about 75 oxides and nitrides, the value at 300 K was a median 1.0 times the measured one, and 0.7 to 1.6 for eight in ten. Such cells' Young's moduli average about a fifth under the measured ones, so the speeds are probably a tenth low.", "longitudinal_and_transverse_speeds_km_per_s": [7.03, 4.12], "at_300_k_w_per_m_k": 1.3, "at_high_temperature_w_per_m_k": 1.6}, "thermodynamics": {"method": "Our harmonic sums over the same r²SCAN+rVV10 modes of our DFT code, at constant volume.", "known_error": "They weren't checked against measurements. They leave out anharmonicity, expansion, the glass transition and the configurational entropy.", "heat_capacity_j_per_g_k": {"100 K": 0.24, "150 K": 0.398, "200 K": 0.534, "250 K": 0.65, "300 K": 0.747, "400 K": 0.893, "500 K": 0.991, "600 K": 1.06}, "vibrational_entropy_at_300_k_j_per_k_and_mole_of_atoms": 13.0, "zero_point_energy_mev_per_atom": 104.0}, "vibrations": {"method": "Our sums over the same harmonic r²SCAN+rVV10 modes and Allen–Feldman diffusivities of our DFT code, with the cells pooled. A participation ratio is 1 where all atoms share a mode's energy equally.", "known_error": "They weren't checked against measurements. In four cells of various glasses, VASP's wavenumbers agreed within about 5 cm⁻¹ (root mean square). So small a cell describes the lowest band poorly, and overstates a localised mode's participation ratio.", "columns": ["per cent of the modes", "their mean diffusivity in mm²/s", "per cent of the conductivity at 300 K", "their mean participation ratio at Γ", "per cent of the infrared intensity at Γ, by the Born charges of every cell"], "by_wavenumber_per_cm": {"0 to 100": [3.7, 1.046, 12.3, 0.43, 0.1], "100 to 200": [11.1, 0.741, 25.5, 0.48, 0.8], "200 to 300": [12.8, 0.626, 22.9, 0.47, 2.1], "300 to 400": [13.1, 0.507, 17.1, 0.47, 4.7], "400 to 500": [11.0, 0.382, 9.4, 0.45, 8.1], "500 to 600": [7.5, 0.318, 4.5, 0.37, 5.3], "600 to 700": [7.0, 0.291, 3.1, 0.33, 5.9], "700 to 800": [7.6, 0.241, 2.2, 0.3, 9.9], "800 to 900": [6.6, 0.181, 1.2, 0.21, 12.7], "900 to 1000": [5.0, 0.132, 0.5, 0.11, 14.3], "1000 to 1100": [7.1, 0.208, 0.8, 0.18, 18.8], "1100 to 1200": [5.0, 0.247, 0.5, 0.14, 9.9], "1200 to 1300": [1.5, 0.161, 0.1, 0.07, 3.1], "1300 to 1400": [0.3, 0.074, 0.0, 0.04, 1.2], "1400 to 1500": [0.3, 0.056, 0.0, 0.02, 1.5], "1500 to 1600": [0.2, 0.045, 0.0, 0.02, 1.1], "1800 to 1900": [0.1, 0.007, 0.0, 0.02, 0.2], "1900 to 2000": [0.1, 0.043, 0.0, 0.02, 0.4]}}, "dielectric_response": {"method": "Perturbation theory in r²SCAN+rVV10 by our DFT code, on a shifted 2×2×2 mesh, with the ions' part from the harmonic modes at Γ. One soft mode can dominate that part in a cell, so these are medians over every cell.", "known_error": "These weren't themselves checked against measurements. In 356 oxide cells both constants were a median 2% above those of a method in VASP, whose static constant erred by about 25% against measured oxides. That one was 1.6 to 1.8 times too high for five of nine films with much La or Zr, and only 0.4 to 0.6 of the four highest measured constants, those of Nb₂O₅, SrTa₂O₆, LaLuO₃ and a bismuth borate.", "electronic_dielectric_constant": 2.63, "static_dielectric_constant": 5.85, "mean_born_charges_e": {"Al": 2.72, "B": 2.1, "N": -2.01, "O": -1.73, "Si": 3.18}}, "notes_on_the_results": {"caution": ["In these cells, as last relaxed in r²SCAN+rVV10 by our DFT code, boron has only two neighbours within 2 Å at 2 of 14 sites. The learned potential's fast quench often leaves such atoms, which a real glass needn't have. In r²SCAN+rVV10, cells with them typically have a harmonic mode at 1,800 to 2,100 cm⁻¹, which cells without them lack."]}, "run_times": ["r²SCAN+rVV10 relaxation, perturbation theory with a field and Allen–Feldman sums in our DFT code, 6 runs (97 to 102 atoms): 318 to 434 s each on 16 vCPUs (AMD EPYC, Intel Xeon)."]}